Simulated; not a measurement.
{"property": "formation energy and charge levels of a defect in a 2D semiconductor or insulator", "host": "monolayer WSe₂ (2H) under 2% biaxial compression", "formula": "WSe2", "defect": "Ta on a site of W", "symbol": "Ta_W", "series": ["Atoms on a site of W, in monolayer WSe₂ under 2% biaxial compression, with what is put in changing", "Ta_W in monolayer WSe₂, with the biaxial strain changing"], "method": "Plane-wave PAW DFT in our DFT code, on a free-standing monolayer that repeats only in its plane, with no symmetry and no vibrations. r²SCAN+rVV10 made 54 rough relaxations in a cell of 48 sites at one k-point, from different sites, remade bonds, random moves and net spins, and from the lowest neutral shapes among 120 relaxations in the learned potential PET-MAD and in another. r²SCAN+rVV10 relaxed the lowest few at each charge in the main cell of 108 sites at Γ, and HSE06, which has no dispersion here, relaxed the lowest few of those, and each charge's shape at the next. r²SCAN+rVV10 also tried HSE06's lowest. rev-vdW-DF2 relaxed only r²SCAN+rVV10's lowest, or failing that HSE06's. Each of these three functionals has its own lattice, which is strained and held. Forces were brought under 0.025 eV/Å. The charges from −2 to +2 were tried. The screened hybrid is a single point on HSE06's structure. It is r²SCAN with a share of exact exchange that follows the sheet's calculated screening, from 7% at short range to 100% at long range. Spin–orbit coupling is only in the values that name it, which are single points with any moment along the normal. Each listed charge's lowest state in the main cell was tested by our DFT code's search for lower electronic states. A charged cell is corrected to a lone defect by our own form of the dielectric-slab correction (after Komsa and others, Phys. Rev. X 4, 031044), with r²SCAN+rVV10's static polarisabilities and the far atoms' potentials.", "lab_check_and_known_error": "This kind missed its lab check for levels, sites and ionisation energies, and passed it for the type of doping. The levels were measured by tunnelling in Mo and W dichalcogenides on substrates, while these sheets are free, and are themselves uncertain by 0.1 to 0.35 eV. With spin–orbit shifts added, HSE06's one-electron levels missed 21 measured depths by 0.30 eV on average (14% of the gap, against a mark of 10%), mostly by being shallower, and ordered 87% of clearly different pairs rightly. Its charge transition levels missed 12 by 0.29 eV (15%), the screened hybrid's by 0.27 (14%), and both ordered only 55% rightly. HSE06 had the measured type of doping in 24 of 26 cases, and the site, shape or spin in 10 of 14, some of them measured on thicker crystals, and two hosts' ionisation energies missed by 3% on average. Before doubtful measurements were set aside those were 25 of 29, 10 of 15 and, for three hosts, 6%. No formation energy was checked against a measurement. In r²SCAN+rVV10, and mostly in Mo and W dichalcogenides, a cell about twice as large moved formation energies and levels by 0.02 eV on average (under 1% of the mean energy or gap), though a shallow carrier's can move by 0.2. In that functional VASP repeated 49 formation energies to 0.02 eV on average (0.7% of their mean size), and 99 levels to under 0.01 eV (0.3% of the gap). In 59 cases from across this kind, a search with three times the starts found an HSE06 state that was over 0.1 eV lower (4% of a typical gap) at 10 of 195 charges, by up to 0.85 eV, though at none in a Mo or W dichalcogenide.", "definitions": "A defect counts as named while its guests stay near their sites and no other atom leaves its own by most of a bond. Other defects of the same atoms, such as swaps, weren't searched in full. Charge transition levels are thermodynamic, between the lowest shapes and spins found at each charge, and include the weakly screened energy of charging a sheet in vacuum. Of the band gaps, only the screened hybrid's and G₀W₀'s have that energy too, so a level just beyond another method's edge (a negative depth) can be inside a free sheet's gap. The screened hybrid's depths can be a few tenths of an eV too large, as its gap is mostly wider than G₀W₀'s and lacks spin–orbit coupling. A substrate or a dielectric would narrow the gap, and make donors and acceptors shallower. A carrier spreads over the cell if its mean weight on the outer half of the atoms is over 60% of that on all. A charge that is only such a carrier isn't counted, and a method that doesn't hold a charge has no value for its levels. A defect that is positive at mid-gap acts as a donor, and one that is negative as an acceptor, while a neutral one may still be a deep trap. There two charges are given where a level lies within 0.1 eV, and a neutral defect's spread carrier counts as given up. The screening length is 2π times the in-plane polarisability. One-electron levels are Kohn–Sham eigenvalues above that method's valence band, aligned by the far atoms with no charge correction. They're among the ten bands on either side of the last filled one, less those that spread over the cell. Without spin or spin–orbit coupling each holds two electrons. HSE06's solid reservoirs have r²SCAN+rVV10's cells, which are scaled to its own minimum unless they hold layers, chains or molecules. In a limit that is rich in one of the host's elements, the monolayer sets the other's, and no further compound is considered. A method in which the monolayer is unstable against its elements has no such limits. Heights count from the bent sheet, and nearest atoms are in Å from the defect's middle, with z along the normal. Moments are Hirshfeld's. A small v is a vacancy.", "notes": ["At the charge +2, HSE06 didn't hold a further hole at the defect.", "At the charge -2, r²SCAN+rVV10 didn't hold a further electron at the defect.", "In the screened hybrid the charge +1 is stable over less than 0.15 eV, which is within the method's error."], "host_values": {"lattice_constants_Å": {"HSE06": [3.221], "r²SCAN+rVV10": [3.233], "rev-vdW-DF2": [3.238]}, "bonds_in_HSE06_Å": {"W–Se": [2.51]}, "band_gap_eV": {"HSE06": 2.15, "screened hybrid": 2.67, "r²SCAN+rVV10": 1.77, "rev-vdW-DF2": 1.55, "r²SCAN+rVV10 with spin–orbit coupling": 1.42}, "valence_band_from_the_vacuum_eV": {"HSE06": -5.4, "screened hybrid": -5.7, "r²SCAN+rVV10": -5.26, "rev-vdW-DF2": -5.24, "r²SCAN+rVV10 with spin–orbit coupling": -5.03}, "static_screening_length_in_r²SCAN+rVV10_Å": 43.5, "formation_energy_eV_per_formula_unit": {"HSE06": -1.9, "r²SCAN+rVV10": -1.58, "rev-vdW-DF2": -1.44}}, "formation_energy_when_neutral_eV": {"caution": "Some of these results are doubtful; see the notes after them.", "from bcc Ta and bcc W": {"HSE06": -0.54, "r²SCAN+rVV10": -0.62, "rev-vdW-DF2": -0.49}, "on the two limits": "They are lower bounds, since a guest's own compounds with the host's elements may form first, which can raise them by several eV.", "W-rich, with Ta from bcc Ta": {"HSE06": -0.54, "r²SCAN+rVV10": -0.62, "rev-vdW-DF2": -0.49}, "Se-rich, with Ta from bcc Ta": {"HSE06": -2.44, "r²SCAN+rVV10": -2.2, "rev-vdW-DF2": -1.94}, "notes_on_the_results": {"caution": ["The defect overlaps its images, so this value depends on the cell's size. In r²SCAN+rVV10 it moves by +0.14 eV from Γ to the zone's boundary. In rev-vdW-DF2 a carrier spreads over the cell, unlike in HSE06."]}}, "charge_with_the_Fermi_level_at_mid_gap": {"HSE06": "-1", "screened hybrid": "-1", "r²SCAN+rVV10": "-1", "rev-vdW-DF2": "-1"}, "charges_stable_within_the_gap": {"HSE06": [0, -1], "screened hybrid": [1, 0, -1]}, "charge_transition_levels": [{"transition": "(+1/0)", "caution": "Some of these results are doubtful; see the notes after them.", "from_the_vacuum_eV": {"HSE06": -5.62, "screened hybrid": -5.62}, "above_the_valence_band_eV": {"HSE06": -0.22, "screened hybrid": 0.08}, "below_the_conduction_band_eV": {"HSE06": 2.37, "screened hybrid": 2.59}, "notes_on_the_results": {"caution": ["The defect overlaps its images, so this value depends on the cell's size."]}}, {"transition": "(0/-1)", "caution": "Some of these results are doubtful; see the notes after them.", "from_the_vacuum_eV": {"HSE06": -4.88, "screened hybrid": -4.87, "r²SCAN+rVV10": -4.81, "rev-vdW-DF2": -4.79, "r²SCAN+rVV10 with spin–orbit coupling": -4.61}, "above_the_valence_band_eV": {"HSE06": 0.52, "screened hybrid": 0.83, "r²SCAN+rVV10": 0.46, "rev-vdW-DF2": 0.44, "r²SCAN+rVV10 with spin–orbit coupling": 0.42}, "below_the_conduction_band_eV": {"HSE06": 1.63, "screened hybrid": 1.84, "r²SCAN+rVV10": 1.31, "rev-vdW-DF2": 1.1, "r²SCAN+rVV10 with spin–orbit coupling": 1.0}, "notes_on_the_results": {"caution": ["The defect overlaps its images, so this value depends on the cell's size. In r²SCAN+rVV10 it moves by -0.14 eV from Γ to the zone's boundary. In rev-vdW-DF2 and r²SCAN+rVV10 with spin–orbit coupling a carrier spreads over the cell, unlike in HSE06."]}}], "agreement_of_the_methods": "HSE06, r²SCAN+rVV10 and rev-vdW-DF2 agree on the sign of the formation energy from the elements, and span 0.13 eV, or 21% of the largest. HSE06, screened hybrid, r²SCAN+rVV10 and rev-vdW-DF2 agree on its charge at mid-gap. From the vacuum, the 2 functionals' (+1/0) levels span 0.00 eV, or 0% of HSE06's gap. From the vacuum, the 4 functionals' (0/-1) levels span 0.09 eV, or 4% of HSE06's gap.", "states": [{"charge": 1, "method": "HSE06", "net_spin_μB": 0, "structure": "One Ta lies on a site of W, with 6 Se at 2.55 Å and 6 W at 3.20 (×2), 3.24 (×2) and 3.30 (×2) Å.", "Bader_charges_e": ["Ta +1.62"], "one_electron_levels_in_the_gap_eV": {"HSE06": ["0.20: empty, 65% on W, 30% on Se, 5% on Ta"]}, "charge_correction_eV": 0.69, "nearest_atoms": ["Ta 0.00 0.00 0.00", "Se 0.00 1.87 1.72", "Se 0.00 1.87 -1.72", "Se 1.64 -0.98 1.69", "Se -1.64 -0.98 1.69", "Se 1.64 -0.98 -1.70", "Se -1.64 -0.98 -1.70", "W -1.62 2.75 0.00", "W 1.62 2.76 0.00", "W -3.24 -0.02 0.00", "W 3.24 -0.02 0.00", "W -1.66 -2.85 0.00", "W 1.66 -2.85 0.00"]}, {"charge": 0, "method": "HSE06", "net_spin_μB": 1, "structure": "One Ta lies on a site of W, with 6 Se at 2.55 Å and 6 W at 3.20 (×2), 3.24 (×2) and 3.29 (×2) Å.", "largest_moments_μB": ["W 0.12", "W 0.12", "Ta 0.07"], "Bader_charges_e": ["Ta +1.62"], "one_electron_levels_in_the_gap_eV": {"HSE06": ["0.31: down, empty, 63% on W, 31% on Se, 7% on Ta"], "r²SCAN+rVV10 with spin–orbit coupling": []}, "nearest_atoms": ["Ta 0.00 0.00 0.00", "Se 1.62 -0.93 1.72", "Se 1.62 -0.93 -1.72", "Se -0.03 1.91 1.69", "Se -0.03 1.91 -1.69", "Se -1.66 -0.93 1.69", "Se -1.66 -0.93 -1.69", "W 1.59 -2.78 0.00", "W 3.20 0.02 0.00", "W -1.64 -2.80 0.00", "W 1.60 2.82 0.00", "W -3.29 -0.01 0.00", "W -1.64 2.85 0.00"]}, {"charge": -1, "method": "HSE06", "net_spin_μB": 0, "structure": "One Ta lies on a site of W, with 6 Se at 2.55 Å and 6 W at 3.24 Å.", "Bader_charges_e": ["Ta +1.61"], "one_electron_levels_in_the_gap_eV": {"HSE06": [], "r²SCAN+rVV10 with spin–orbit coupling": []}, "charge_correction_eV": 0.78, "nearest_atoms": ["Ta 0.00 0.00 0.00", "Se 0.00 1.89 -1.70", "Se -1.64 -0.95 1.70", "Se -1.64 -0.95 -1.70", "Se 0.00 1.89 1.70", "Se 1.64 -0.95 1.70", "Se 1.64 -0.95 -1.70", "W 1.62 2.80 0.00", "W -1.62 2.80 0.00", "W 1.62 -2.80 0.00", "W -3.24 0.00 0.00", "W -1.62 -2.80 0.00", "W 3.24 0.00 0.00"]}], "run_times": ["r²SCAN+rVV10 single point in our DFT code (48 atoms): 22 s on 4 vCPUs (AMD EPYC).", "r²SCAN+rVV10 rough relaxations of the search, up to eight in turn, in our DFT code, 14 runs (48 atoms): 66 to 1,158 s each on 4 vCPUs (AMD EPYC 9755).", "relaxations with a learned potential, and not DFT (48 atoms): 2 s on one shared H100.", "relaxations with the learned potential PET-MAD, and not DFT (48 atoms): 85 s on 16 vCPUs (AMD EPYC).", "r²SCAN+rVV10 single point in our DFT code, 4 runs (108 atoms): 87 to 137 s each on 16 vCPUs (Intel Xeon, Intel Xeon 6975P-C, Intel Xeon Platinum 8488C).", "r²SCAN+rVV10 relaxation in our DFT code, 7 runs (108 atoms): 86 to 469 s each on 16 vCPUs (AMD EPYC 9755, Intel Xeon 6975P-C).", "HSE06 single point in our DFT code (108 atoms): 206 s on 16 vCPUs (Intel Xeon).", "HSE06 relaxation in our DFT code, 5 runs (108 atoms): 15 to 30 s each on one H100.", "HSE06 search for a lower electronic state in our DFT code, 3 runs (108 atoms): 50 to 106 s each on one H100.", "screened hybrid single point in our DFT code (108 atoms): 26 s on one H100.", "screened hybrid single point with a search for a lower electronic state in our DFT code, 3 runs (108 atoms): 49 to 131 s each on one H100.", "rev-vdW-DF2 single point in our DFT code (108 atoms): 39 s on 16 vCPUs (Intel Xeon).", "rev-vdW-DF2 relaxation with a search for a lower electronic state in our DFT code, 3 runs (108 atoms): 60 to 286 s each on 16 vCPUs (AMD EPYC 9755).", "r²SCAN+rVV10 search for a lower electronic state in our DFT code, 2 runs (108 atoms): 396 to 467 s each on 16 vCPUs (Intel Xeon 6975P-C).", "r²SCAN+rVV10 spin–orbit single point in our DFT code (108 atoms): 21 s on one H100.", "r²SCAN+rVV10 spin–orbit single point with a search for a lower electronic state in our DFT code, 2 runs (108 atoms): 22 to 46 s each on one H100."]}